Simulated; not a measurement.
{"formula": "RbK2AgO", "space_group": "P4/mmm", "property": "spin–orbit splittings at the band edges", "method": {"name": "r²SCAN with spin–orbit coupling", "program": "dft", "known_error": "In our tests on 11 semiconductors with no atom heavier than tellurium, r²SCAN's split-off energies were typically 5% under the measured ones (in Carrier and Wei, arXiv:cond-mat/0403409), while its gaps are usually too narrow, and its spin splittings have had only one test against measurement (Sakano et al., arXiv:1205.3005)."}, "notes": ["The bands, and so the gap, were made self-consistent with spin–orbit coupling, with no atom moved.", "The crystal has an inversion, which with time reversal keeps every level twofold, so no band's spins are split.", "The remaining notes are on the crystal's structure and ground state.", "r²SCAN+rVV10 puts Cu's and Ag's filled d levels too high, so such a compound's gap is typically 0.6 to 1.1 eV too narrow, and can close."], "values": {"r²SCAN_gap_without_the_coupling_eV": 0.45, "r²SCAN_gap_with_the_coupling_eV": 0.44, "valence_top_at": "Γ", "conduction_bottom_at": "Z", "valence_spin_splitting_meV": 0, "valence_spin_splitting_coefficient_α_eV_Å": 0, "conduction_spin_splitting_meV": 0, "conduction_spin_splitting_coefficient_α_eV_Å": 0}, "structure": {"cell": {"a": 5.249, "c": 5.545}, "sites": [["Rb", "1a", 0, 0, 0], ["K", "2e", 0, 0.5, 0.5], ["Ag", "1c", 0.5, 0.5, 0], ["O", "1b", 0, 0, 0.5]], "relaxed_in": "r²SCAN+rVV10", "starting_structure": "a calculated one from the Alexandria database"}, "ground_state": {"method": "r²SCAN+rVV10", "program": "dft", "energy_above_hull_meV_per_atom": 115, "magnetic_order": "none"}, "notes_on_the_results": {"notes": ["Without the coupling, the valence edge at Γ has three levels within 137 meV. With it, the second pair of levels there lies 128 meV lower than the first, and the third 145 meV lower. The closest fit to one threefold level has a split-off energy of 23 meV. That doesn't count as a value, since unrelated levels can fit so small an energy by chance.", "Without the coupling, the conduction edge isn't a threefold level that lies clear of the other bands, so it gets no split-off energy."]}, "run_times": {"this_property": ["r²SCAN single point, 2 runs (5 atoms): 4 s (54 k-points) and 10 s (250 k-points) on 4 vCPUs (Intel Xeon).", "r²SCAN single point with band energies, 3 runs (5 atoms, 150 k-points): from 8 s (bands at 24 k-points) to 15 s (bands at 97 k-points) on 4 vCPUs (Intel Xeon), summing to 31 s.", "r²SCAN+SOC single point with band energies (5 atoms, 5×5×5 k-mesh, with a search for the band edges over many further k-points): 5 s on 16 vCPUs (Intel Xeon).", "Together these used 4.3 vCPU-minutes."]}}